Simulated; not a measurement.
{"formula": "Cr2B", "space_group": "Pnma", "property": "plasma frequency and Fermi velocity", "method": {"name": "r²SCAN", "program": "The DFT code and BoltzTraP2 26.3.1", "known_error": "In our tests on 28 metals, its plasma frequencies missed the measured ones by 13% in the median and were mostly too high, most of all in the magnets Fe and FeSn, at 1.7 and 2.6 times the measured."}, "notes": ["BoltzTraP2 interpolated the bands from 308 irreducible k-points. The sums over the Fermi surface are at 300 K, without spin–orbit coupling. The plasma frequency is Drude's, unscreened. All electrons are taken to have one mean free path λ, which isn't calculated. Correlations that make electrons heavier are left out.", "These are the figures of the magnetic order that is given, and can change much with that order.", "The remaining notes are on the crystal's structure and ground state.", "r²SCAN puts the magnetic metals Cr, Fe and Co too low in energy beside many of their compounds, so one that has been made can seem unstable, most of all where that element is among its competing phases.", "r²SCAN can give a metal moments that are too large, or that the real one lacks, and can choose the wrong order."], "structure": {"cell": {"a": 5.698, "b": 2.885, "c": 6.949}, "sites": [["Cr", "4c", 0.029, 0.25, 0.1692], ["Cr", "4c", 0.1426, 0.25, 0.5591], ["B", "4c", 0.2595, 0.25, 0.855]], "relaxed_in": "r²SCAN", "starting_structure": "a calculated one from the Alexandria database"}, "values": {"plasma_frequency_eV": 2.95, "rms_fermi_velocity_1e5_m_per_s": 2.21, "resistivity_times_mean_free_path_1e-16_ohm_m2": 13.4, "lowest_plasma_frequency_eV": 2.25, "highest_plasma_frequency_eV": 3.68, "resistivity_times_mean_free_path_along_best_axis_1e-16_ohm_m2": 9.53, "resistivity_times_mean_free_path_along_worst_axis_1e-16_ohm_m2": 22.2}, "ground_state": {"method": "r²SCAN", "program": "dft", "energy_above_hull_meV_per_atom": 135, "magnetic_order": "antiferromagnetic"}, "notes_on_the_results": {"notes": ["The plasma frequency is 3.68 eV along a, 2.75 along b and 2.25 along c, with a root mean square of 2.95. On their own k-mesh, these sums have 0.65 states per eV and atom at the Fermi level.", "The resistivity times λ is 9.53 × 10⁻¹⁶ Ω m² along a, 13.6 along b and 22.2 along c, with a harmonic mean of 13.4.", "The remaining notes are on the crystal's structure and ground state.", "Another structure of this formula, one from the Materials Project in space group Fddd, lies 76 meV per atom below the crystal."]}, "run_times": {"this_property": ["r²SCAN single point with band energies, 3 runs (12 atoms, 720 k-points, spin-polarised): from 25 s (bands at 126 k-points) to 40 s (bands at 320 k-points) on 16 vCPUs (AMD EPYC), summing to 1.7 min.", "BoltzTraP2, band interpolation and Boltzmann transport, 2 runs (12 atoms, 12 bands): 6 s (126 irreducible k-points) and 7 s (308 irreducible k-points) on 4 vCPUs (AMD EPYC).", "Together these used 28 vCPU-minutes."]}}